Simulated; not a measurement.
{"formula": "KCoF3", "space_group": "Pm-3m", "property": "the optical frequencies, with the atoms that move in each", "method": {"name": "lattice dynamics at Γ, starting from the crystal as relaxed in r²SCAN+rVV10", "program": "our DFT code", "run_in": "r²SCAN+rVV10", "as_run": ["Our DFT code calculated the vibrations at Γ from displacements in r²SCAN+rVV10, for the relaxed crystal, in its magnetic order and averaged over that order's domains."], "in_general": "The harmonic frequencies at the zone centre of the primitive cell are calculated in the ground state's own method and magnetic order, for a metal or an insulator. They leave out the longitudinal shift, anharmonicity and the rest of the zone, so they can't show that a crystal is stable. Against 15 or more crystals' measurements, r²SCAN's and HSE06's highest frequency was typically 2 or 3% off, more if soft. Our DFT code gives the force constants, or VASP the forces on displaced atoms, from which our own scripts take them. The scripts impose the crystal's symmetry and the acoustic sum rule, and find the modes."}, "notes": ["Our DFT code calculated the vibrations at Γ from displacements in r²SCAN+rVV10, for the relaxed crystal, in its magnetic order and averaged over that order's domains."], "structure": {"cell": {"a": 4.032}, "sites": [["K", "1a", 0, 0, 0], ["Co", "1b", 0.5, 0.5, 0.5], ["F", "3c", 0, 0.5, 0.5]], "relaxed_in": "r²SCAN+rVV10", "starting_structure": "a measured one from the Crystallography Open Database"}, "values": {"lowest_optical_vibration_at_Γ_in_cm⁻¹": 136, "highest_vibration_at_Γ_without_the_longitudinal_shift_in_cm⁻¹": 456}, "notes_on_the_results": {"notes": ["Optical vibrations at Γ in cm⁻¹, each with the element that has the largest share of its kinetic energy: 136 (×3, 75% K), 172 (×3, 100% F), 218 (×3, 68% F), 456 (×3, 84% F). In a polar crystal these are the transverse frequencies.", "Each element's frequency in cm⁻¹, if one of its atoms moved in every primitive cell, all in step, with the other atoms held, as a root mean square over sites and directions: K 118, Co 228 and F 282. The root mean square of all the frequencies at Γ, with the three acoustic ones as zero, is 246 cm⁻¹."]}, "run_times": {"this_calculation": ["Our DFT code, r²SCAN+rVV10 finite-difference Γ-point phonons with their ground state (10 atoms, 5×5×5 k-mesh, spin-polarised): 9.4 min on 16 vCPUs (Intel Xeon)."]}}